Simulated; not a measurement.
{"formula": "Sc6AgC4", "space_group": "Cmcm", "property": "Bader charges", "method": {"name": "r²SCAN, with Bader's analysis of the density", "program": "our DFT code", "known_error": "In our tests on over 100 crystals, our DFT code's and VASP's mean charges of an element differed by 0.01 e in the median, and by about 0.3 e at most, in perchlorates, where our DFT code's match a calculation with all the electrons."}, "notes": ["Sites are numbered by element in the order of the structure's list, and are given only where an element's atoms differ by 0.05 e or more.", "A Bader charge is not an oxidation state: in a salt it's usually smaller, and in an alloy it also counts how the atoms share the space.", "Our own script averages the atoms' charges, and gives any maximum of the density on a bond between two like atoms of a non-metal or metalloid to those atoms.", "Electrons between the atoms, as in an electride, count as an atom's unless the density has a maximum there."], "caution": "The crystal's structure or ground state is in some doubt; see the notes after the results.", "values": {"mean_charges_e": {"Sc": 1.66, "Ag": -1.34, "C": -2.16}, "charges_of_unlike_sites_e": {"Sc1": 1.76, "Sc2": 1.51, "Sc3": 1.75, "Sc4": 1.6}, "mean_basin_volumes_Å3": {"Sc": 10.8, "Ag": 30.3, "C": 18.8}}, "structure": {"cell": {"a": 3.42, "b": 11.196, "c": 17.781}, "sites": [["Sc", "4a", 0, 0, 0], ["Sc", "4c", 0, 0.1538, 0.25], ["Sc", "8f", 0, 0.2713, 0.5742], ["Sc", "8f", 0, 0.4721, 0.1425], ["Ag", "4c", 0, 0.8572, 0.25], ["C", "8f", 0, 0.0945, 0.1298], ["C", "8f", 0, 0.363, 0.041]], "relaxed_in": "r²SCAN", "starting_structure": "a calculated one from the Alexandria database"}, "ground_state": {"method": "r²SCAN", "program": "our DFT code", "energy_above_hull_meV_per_atom": 93, "magnetic_order": "ferromagnetic", "kind_of_order_is_decided_in_this_method": false}, "notes_on_the_results": {"notes": ["The remaining notes are on the crystal's structure and ground state.", "The magnetic order is undecided, since a rougher run with opposed spins, which are slight within the atomic spheres, ended near or below parallel spins and wasn't followed up. DFT often gives a metal weak moments that the real one lacks, so this one's may not be real."]}, "run_times": {"this_property": ["Our DFT code, r²SCAN single point with Bader charges (22 atoms, 300 k-points, spin-polarised): 68 s on 16 vCPUs (Intel Xeon)."]}}